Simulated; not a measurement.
{"formula": "C16H19FO", "space_group": "P2_1", "property": "orbital make-up of the electronic states", "method": {"name": "r²SCAN+rVV10, with Löwdin's projections of the states", "program": "our DFT code", "known_error": "In our tests on 61 crystals, our DFT code and VASP agreed within 0.05 eV on a centre and 1 point on a share nine times in ten, but another choice of orbitals often changes a share by 10 to 60% of itself, and typically moves a centre by 0.1 eV, or by 0.3 for an early metal's d and 0.7 for a metal's p."}, "notes": ["Our DFT code projects the states on free atoms' orbitals, made orthogonal by Löwdin's method, and our own script averages over energy, so counts and shares are approximate.", "A shell's centre is the mean energy of the middle 80% of its filled states, over all its element's atoms, and its marks are the means around their 10% and 90% points. Its count includes its share of the bonds, so a formally empty shell has one too.", "What a shell has below the lowest energy that is counted, as in the 2s bands of N, O and F, is left out, so its count can be short.", "Energies are from the valence-band top, and states are counted down to −12 eV. A shell may have gaps between its marks, so its centre is a mean and needn't be a level. Weight in a distant band can pull a mark far out, and the centre too.", "The shares of the highest filled and the lowest empty state are means over any states that are degenerate with them. Those within 0.3 eV can differ, since a flatter band nearby can outweigh that state.", "The rest of the states lies in shells that aren't named, such as most elements' outer s, or in no orbital, as between the atoms.", "The remaining notes are on the crystal's structure and ground state.", "In a crystal of molecules, the gap in r²SCAN+rVV10 was typically 35 to 45% narrower than by G₀W₀ in our tests."], "values": {"filled_shells": {"C 2p": {"electrons_per_atom": 2.9, "centre_eV": -4.49, "lower_mark_eV": -8.7, "upper_mark_eV": -1.2}, "H 1s": {"electrons_per_atom": 0.7, "centre_eV": -4.9, "lower_mark_eV": -9.7, "upper_mark_eV": -2.3}, "O 2p": {"electrons_per_atom": 4.6, "centre_eV": -3.66, "lower_mark_eV": -6.9, "upper_mark_eV": -0.2}, "F 2p": {"electrons_per_atom": 5.3, "centre_eV": -4.91, "lower_mark_eV": -8.0, "upper_mark_eV": -2.3}}, "shares_within_0.3_eV_of_the_valence_band_top_percent": {"C 2p": 71, "O 2p": 23, "H 1s": 5, "the rest": 2}, "shares_within_0.3_eV_of_the_conduction_band_bottom_percent": {"C 2p": 61, "O 2p": 23, "H 1s": 9, "the rest": 7}, "shares_of_the_highest_filled_state_percent": {"C 2p": 68, "O 2p": 25, "H 1s": 4, "the rest": 2}, "shares_of_the_lowest_empty_state_percent": {"C 2p": 60, "O 2p": 24, "H 1s": 10, "the rest": 7}}, "structure": {"cell": {"a": 8.705, "b": 7.649, "c": 9.803, "beta": 111.4}, "sites": [["C", "2a", 0.0248, 0, 0.1503], ["C", "2a", 0.0287, 0.6357, 0.7835], ["C", "2a", 0.0576, 0.3096, 0.2365], ["C", "2a", 0.0565, 0.3402, 0.8764], ["C", "2a", 0.1126, 0.7701, 0.5054], ["C", "2a", 0.166, 0.6096, 0.7418], ["C", "2a", 0.1917, 0.3146, 0.8366], ["C", "2a", 0.2213, 0.7573, 0.6683], ["C", "2a", 0.247, 0.4474, 0.7679], ["C", "2a", 0.3551, 0.7294, 0.12], ["C", "2a", 0.4018, 0.4106, 0.7343], ["C", "2a", 0.4056, 0.2334, 0.6591], ["C", "2a", 0.4033, 0.7386, 0.6897], ["C", "2a", 0.4125, 0.6758, 0.2804], ["C", "2a", 0.4357, 0.5591, 0.6444], ["C", "2a", 0.4483, 0.8942, 0.1187], ["H", "2a", -0.0175, 0.7826, 0.4891], ["H", "2a", 0.0249, 0.9116, 0.8292], ["H", "2a", 0.0153, 0.235, 0.9289], ["H", "2a", 0.101, 0.3546, 0.35], ["H", "2a", 0.1314, 0.0209, 0.12], ["H", "2a", 0.1235, 0.6535, 0.4452], ["H", "2a", 0.1637, 0.3015, 0.2029], ["H", "2a", 0.1467, 0.8834, 0.4545], ["H", "2a", 0.2081, 0.8795, 0.7212], ["H", "2a", 0.223, 0.7463, 0.0625], ["H", "2a", 0.2559, 0.1906, 0.8614], ["H", "2a", 0.3316, 0.1369, 0.6899], ["H", "2a", 0.3418, 0.7457, 0.3351], ["H", "2a", 0.3551, 0.2441, 0.5398], ["H", "2a", 0.3631, 0.5357, 0.5286], ["H", "2a", 0.3966, 0.6339, 0.057], ["H", "2a", 0.3982, 0.5361, 0.2938], ["H", "2a", 0.4352, 0.8342, 0.6213], ["H", "2a", 0.4817, 0.7612, 0.8043], ["O", "2a", 0.4153, 0.998, 0.0188], ["F", "2a", 0.3975, 0.0503, 0.3446]], "relaxed_in": "r²SCAN+rVV10", "starting_structure": "a measured one from the Crystallography Open Database"}, "ground_state": {"method": "r²SCAN+rVV10", "program": "our DFT code", "energy_above_hull_meV_per_atom": 132, "magnetic_order": "none"}, "notes_on_the_results": {"notes": ["The remaining notes are on the crystal's structure and ground state.", "Its volume ends 6% smaller than in the measured structure from which it began. The calculation leaves out thermal and zero-point expansion."]}, "run_times": {"this_property": ["Our DFT code, r²SCAN+rVV10 single point with density of states (74 atoms, 36 k-points, 336-point k-mesh for the density of states): 3.0 min on 16 vCPUs (AMD EPYC)."]}}